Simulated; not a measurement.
{"formula": "YSc2ZrS4", "space_group": "P2/m", "property": "relaxed structure and formation energy", "method": {"name": "r²SCAN", "program": "dft", "known_error": "On compounds other than oxides and halides in our tests, it missed measured formation enthalpies by 0.06 eV per atom and volumes by 1.6% on average. Its competing phases and elements may have used any of our builds. Put on one zero, their energies agreed within 0.13 meV per atom in nine of ten, but about one magnetic run in fifty ended in another state."}, "notes": ["A learned potential took the relaxation's first steps, and DFT finished it. No distortion of lower symmetry was looked for, except any that an order of spins or orbitals brings, so the crystal may be unstable against one.", "The hull is built from a list of measured and predicted phases of these elements, in the same method. Most of those were relaxed by a learned potential and then loosely by DFT, which in a few left the potential's cell as it was.", "In our tests the cohesive energies of 22 transition metals missed by 0.4 eV per atom on average, and a compound carries its elements' errors in proportion.", "The states at the Fermi level are averaged over about 0.1 eV.", "A label such as Sc1 counts that element's sites, in the structure's order.", "Our list of phases has no other structure of this formula, so none was compared."], "structure": {"cell": {"a": 6.449, "b": 3.731, "c": 6.528, "beta": 109.27}, "sites": [["Y", "1a", 0, 0, 0], ["Sc", "1f", 0, 0.5, 0.5], ["Sc", "1g", 0.5, 0, 0.5], ["Zr", "1e", 0.5, 0.5, 0], ["S", "2m", 0.252, 0, 0.7403], ["S", "2n", 0.2595, 0.5, 0.2638]], "relaxed_in": "r²SCAN", "before_relaxation": {"source": "a calculated one from the Alexandria database", "space_group": "P2/m", "cell": {"a": 6.479, "b": 3.742, "c": 6.534, "beta": 109.48}, "sites": [["Y", "1a", 0, 0, 0], ["Sc", "1f", 0, 0.5, 0.5], ["Sc", "1g", 0.5, 0, 0.5], ["Zr", "1e", 0.5, 0.5, 0], ["S", "2m", 0.2515, 0, 0.7395], ["S", "2n", 0.2601, 0.5, 0.2641]]}}, "values": {"formation_energy_eV_per_atom": -1.998, "energy_above_hull_meV_per_atom": 94, "cohesive_energy_eV_per_atom": 5.71, "band_gap_eV": 0.0, "states_at_fermi_level_per_eV_per_atom": 0.53, "unenhanced_sommerfeld_coefficient_mJ_per_K2_per_mol_of_atoms": 1.25, "density_g_per_cm3": 4.46, "volume_Å3_per_atom": 18.54, "magnetic_order": "none", "dimensions_of_bonding": 3, "is_polar": false, "nearest_neighbours_Å": {"Sc–S": 2.58, "Zr–S": 2.67, "Y–S": 2.71}, "neighbours": {"Y": "6 S at 2.71 Å, 4 Zr at 3.73 Å and 2 Y at 3.73 Å [YS₆ octahedron]", "Sc1": "6 S (2 at 2.62 and 4 at 2.63 Å) [ScS₆ octahedron]", "Sc2": "6 S (2 at 2.58 and 4 at 2.59 Å) [ScS₆ octahedron]", "Zr": "6 S at 2.67 Å, 4 Y at 3.73 Å and 2 Zr at 3.73 Å [ZrS₆ octahedron, angles 87 to 93°]", "S1": "3 Sc (1 at 2.58 and 2 at 2.63 Å), 2 Zr at 2.67 Å and 1 Y at 2.71 Å", "S2": "3 Sc (2 at 2.59 and 1 at 2.62 Å), 1 Zr at 2.67 Å and 2 Y at 2.71 Å"}, "shortest_distances_of_other_pairs_Å": {"Sc–Sc": 3.73, "Y–Sc": 3.76, "Sc–Zr": 3.76}, "lowest_mixture_of_other_formulas": [{"formula": "ScS", "space_group": "P6_3/mmc", "share_of_atoms": 0.5, "formation_energy_eV_per_atom": -2.123, "structure_is_by_analogy": true}, {"formula": "YS", "space_group": "Fm-3m", "share_of_atoms": 0.25, "formation_energy_eV_per_atom": -2.264, "structure_is_from": "the Materials Project"}, {"formula": "ZrS", "space_group": "P-6m2", "share_of_atoms": 0.25, "formation_energy_eV_per_atom": -1.859, "structure_is_by_analogy": true}], "energy_above_that_mixture_meV_per_atom": 94}, "notes_on_the_results": {"notes": ["Through its 6 S, Y shares edges with 2 Y, 6 Sc and 4 Zr, and corners with 6 Sc. Through its 6 S, Sc1 shares edges with 4 Y, 6 Sc and 2 Zr, and corners with 6 Zr. Through its 6 S, Sc2 shares edges with 2 Y, 6 Sc and 4 Zr, and corners with 6 Y. Through its 6 S, Zr shares edges with 4 Y, 6 Sc and 2 Zr, and corners with 6 Sc.", "The formation energy is relative to hcp Y (ferromagnetic in r²SCAN, unlike the real metal; the moments lower that metal by about 40 meV per Y atom), hcp Sc (ferromagnetic in r²SCAN, unlike the real metal; the moments lower that metal by about 40 meV per Sc atom), ω-Zr (lower in r²SCAN than its usual form) and orthorhombic S₈.", "No lower state came from starting with parallel or opposed spins. The first, coarse run had moments, which died in the relaxation."]}, "run_times": {"relaxation_and_ground_state": ["The learned potential PET-MAD, first guess at the structure, which DFT may not use (8 atoms): 14 s on 4 vCPUs (AMD EPYC).", "r²SCAN single point, 7 runs (8 atoms): from 10 s (240 k-points, light settings) to 19 s (240 k-points, spin-polarised, light settings) on 4 vCPUs, summing to 94 s.", "r²SCAN single point, 6 runs: from 8 s (8 atoms, 616 k-points) to 14 s (16 atoms, 120 k-points, spin-polarised, light settings) on 16 vCPUs (AMD EPYC), summing to 65 s.", "r²SCAN relaxation, 3 runs (8 atoms): from 8 s (616 k-points, 4 steps) to 19 s (250 k-points, spin-polarised, 5 steps) on 16 vCPUs (AMD EPYC), summing to 41 s.", "r²SCAN single point with band energies (8 atoms, 288 k-points, bands at 414 k-points): 10 s on 16 vCPUs (AMD EPYC).", "Together these used 38 vCPU-minutes."]}}